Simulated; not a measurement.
{"material": "amorphous La₀.₈Nb₀.₂O₁.₇ on monolayer WS₂", "family": "amorphous insulators on monolayer channels", "design": {"channel": "WS2", "host": "La", "guest": "Nb", "share": 0.2, "nitrogen": 0}, "what": "one cell of amorphous La₀.₈Nb₀.₂O₁.₇", "formula": "La27Nb7O58", "method": "Quenched from the melt with the learned potential PET-MAD, which also gave the vibrations, and relaxed with its cell in r²SCAN (our DFT code). The gap with vibrations is from one snapshot, so its difference from the gap at rest is noisy. A gap is at Γ. It passes over one filled level for every 20 anions, and up to as many empty ones that are spread over fewer than ten atoms. The optical permittivity is from r²SCAN in VASP.", "check_against_measurements": {"summary": "This method failed its check, against 20 barriers for holes by photoemission on MoS₂ and WS₂ of one or more layers. A change of insulator was 1.31 eV off (root mean square), where 0.5 was allowed and predicting no change gives 1.28. The values were 1.0 eV off, and the worst, one each of TiO₂ and ZnO, 2.5 eV. Three changes of channel on silica were 0.95 eV off, against 0.57. Six conduction edges by internal photoemission were from 0.4 eV too low to 1.4 eV too high. These figures are from before hydrogen was tethered to the anions in the melt. The channel's gap, which the barrier for electrons subtracts, is unchecked, as are the density, the permittivity and the bonds.", "properties": {}}, "caveats": ["By our own rule, a cell is partly crystallised if its cations' strongest Bragg peak is over half a perfect crystal's. Glassy ones have 0.15 to 0.4 of it, and some lie between.", "The hybrid's gaps of these glasses can miss those of real films by about 2 eV either way. Silica's is 9.9 eV against a measured 8.9 (Afanas'ev and Stesmans, 2000)."], "quench_ps": 13.8, "partly_crystallised": false, "density_g_cm3": 5.632, "optical_permittivity_zz": 4.074, "gap_ev": {"r2scan": 3.862, "hse06": 4.925, "dielectric_dependent_pbe0": 5.649, "dielectric_dependent_pbe0_with_vibrations": 5.532}, "cations": {"La": {"anions_around": 6.593, "median_bond_angstrom": 2.465}, "Nb": {"anions_around": 5.429, "median_bond_angstrom": 1.967}}, "largest_force_left_ev_angstrom": 0.058, "structure_from_learned_potential": {"lattice_angstrom": [[11.548, 0.0, 0.0], [0.0, 11.548, 0.0], [0.0, 0.0, 11.548]], "sites_fractional": [["O", 0.6449, 0.3644, 0.8915], ["La", 0.0255, 0.6005, 0.1068], ["O", 0.1266, 0.0267, 0.6399], ["O", 0.3053, 0.716, 0.8762], ["O", 0.896, 0.1012, 0.2073], ["O", 0.5008, 0.9845, 0.8308], ["O", 0.3998, 0.4468, 0.6654], ["La", 0.9032, 0.9925, 0.5932], ["La", 0.0424, 0.9382, 0.0252], ["La", 0.1931, 0.0998, 0.4767], ["O", 0.5281, 0.2018, 0.7425], ["O", 0.9867, 0.1046, 0.4377], ["O", 0.3916, 0.0953, 0.3144], ["La", 0.8593, 0.7982, 0.825], ["O", 0.0432, 0.887, 0.8372], ["O", 0.7901, 0.3561, 0.0862], ["O", 0.8401, 0.8941, 0.0083], ["La", 0.6672, 0.7905, 0.4859], ["O", 0.331, 0.3079, 0.1633], ["La", 0.5733, 0.0313, 0.6348], ["Nb", 0.5243, 0.396, 0.7755], ["O", 0.8763, 0.7579, 0.5918], ["O", 0.9812, 0.4311, 0.2312], ["O", 0.1123, 0.4511, 0.0061], ["O", 0.9466, 0.6323, 0.9196], ["La", 0.7311, 0.5401, 0.9581], ["O", 0.7342, 0.1054, 0.5485], ["O", 0.4023, 0.8094, 0.6533], ["La", 0.7763, 0.245, 0.7917], ["O", 0.6394, 0.9558, 0.2026], ["La", 0.3935, 0.6323, 0.5383], ["La", 0.7607, 0.4655, 0.2593], ["La", 0.6976, 0.1021, 0.3432], ["O", 0.1171, 0.28, 0.5627], ["O", 0.8284, 0.6148, 0.1319], ["O", 0.2928, 0.1037, 0.8034], ["La", 0.9757, 0.2869, 0.0808], ["O", 0.344, 0.2464, 0.526], ["La", 0.2853, 0.0956, 0.1308], ["O", 0.0423, 0.8642, 0.4531], ["O", 0.0643, 0.64, 0.3848], ["La", 0.7639, 0.525, 0.5977], ["O", 0.6359, 0.3807, 0.6608], ["O", 0.984, 0.5518, 0.5912], ["Nb", 0.2592, 0.3606, 0.6117], ["O", 0.98, 0.8546, 0.2192], ["La", 0.2304, 0.8811, 0.747], ["O", 0.2283, 0.4815, 0.512], ["O", 0.9587, 0.3036, 0.876], ["O", 0.8248, 0.934, 0.3755], ["O", 0.1097, 0.1353, 0.0151], ["La", 0.1691, 0.8032, 0.3002], ["La", 0.7877, 0.8031, 0.1966], ["O", 0.4228, 0.3104, 0.9012], ["O", 0.1341, 0.0168, 0.2707], ["O", 0.1959, 0.3616, 0.7651], ["O", 0.8255, 0.4751, 0.7751], ["La", 0.5018, 0.6444, 0.2187], ["O", 0.4437, 0.5216, 0.3672], ["O", 0.6134, 0.2786, 0.2821], ["O", 0.5893, 0.6489, 0.6014], ["La", 0.5992, 0.2798, 0.068], ["O", 0.4747, 0.7695, 0.389], ["Nb", 0.3155, 0.7771, 0.0231], ["O", 0.3514, 0.8792, 0.2095], ["La", 0.023, 0.4867, 0.8046], ["Nb", 0.4237, 0.9321, 0.3491], ["O", 0.2631, 0.9298, 0.9824], ["La", 0.3102, 0.4446, 0.0138], ["O", 0.9091, 0.1011, 0.7515], ["La", 0.6339, 0.9588, 0.0013], ["La", 0.5235, 0.7458, 0.7979], ["O", 0.5241, 0.5439, 0.8427], ["O", 0.1536, 0.725, 0.6247], ["La", 0.4285, 0.3268, 0.3416], ["O", 0.4787, 0.7901, 0.0276], ["O", 0.5835, 0.4903, 0.1206], ["O", 0.2971, 0.9164, 0.4434], ["O", 0.833, 0.4235, 0.4428], ["O", 0.689, 0.1387, 0.9461], ["Nb", 0.4355, 0.1339, 0.8626], ["O", 0.4588, 0.1114, 0.0262], ["O", 0.3247, 0.6221, 0.1141], ["O", 0.6918, 0.7336, 0.9076], ["La", 0.0922, 0.1683, 0.7982], ["Nb", 0.0249, 0.7095, 0.5327], ["La", 0.0309, 0.4276, 0.4289], ["O", 0.6933, 0.8846, 0.6849], ["O", 0.1526, 0.7685, 0.098], ["O", 0.5622, 0.9755, 0.4386], ["O", 0.6982, 0.6679, 0.3292], ["Nb", 0.9673, 0.0034, 0.3109]]}, "structure_after_r2scan": {"lattice_angstrom": [[12.058, -0.017, 0.224], [-0.017, 10.852, 0.125], [0.224, 0.125, 12.014]], "sites_fractional": [["O", 0.644, 0.3748, 0.8975], ["La", 0.0161, 0.6031, 0.0894], ["O", 0.1695, 0.0295, 0.6619], ["O", 0.2884, 0.6718, 0.9151], ["O", 0.9237, 0.0764, 0.2009], ["O", 0.4814, 0.9643, 0.8387], ["O", 0.405, 0.4252, 0.6792], ["La", 0.8503, 0.0136, 0.5692], ["La", 0.062, 0.9351, 0.0616], ["La", 0.1846, 0.0756, 0.4825], ["O", 0.5324, 0.1948, 0.7569], ["O", 0.9869, 0.1106, 0.4325], ["O", 0.3439, 0.0957, 0.3241], ["La", 0.9021, 0.8375, 0.8333], ["O", 0.0719, 0.9283, 0.8698], ["O", 0.7761, 0.2858, 0.1488], ["O", 0.8835, 0.8789, 0.0188], ["La", 0.6574, 0.8201, 0.4479], ["O", 0.3404, 0.3026, 0.147], ["La", 0.566, 0.1437, 0.5678], ["Nb", 0.5311, 0.4012, 0.7763], ["O", 0.8625, 0.7681, 0.5947], ["O", 0.9786, 0.4367, 0.2281], ["O", 0.1013, 0.4466, 0.9951], ["O", 0.9447, 0.6396, 0.9075], ["La", 0.7245, 0.5698, 0.9402], ["O", 0.7349, 0.1558, 0.4858], ["O", 0.3891, 0.7754, 0.672], ["La", 0.7739, 0.2359, 0.8169], ["O", 0.6561, 0.948, 0.1892], ["La", 0.4175, 0.6215, 0.5394], ["La", 0.759, 0.4674, 0.2563], ["La", 0.7169, 0.1221, 0.2888], ["O", 0.157, 0.2913, 0.5], ["O", 0.8249, 0.6042, 0.1119], ["O", 0.2886, 0.1139, 0.8371], ["La", 0.9683, 0.2747, 0.0883], ["O", 0.3679, 0.2364, 0.535], ["La", 0.2869, 0.0927, 0.1321], ["O", 0.0415, 0.873, 0.4668], ["O", 0.0723, 0.6367, 0.4223], ["La", 0.7644, 0.5283, 0.6031], ["O", 0.6396, 0.3636, 0.6612], ["O", 0.9719, 0.5437, 0.6003], ["Nb", 0.2649, 0.3544, 0.606], ["O", 0.9857, 0.8213, 0.2438], ["La", 0.2455, 0.869, 0.7723], ["O", 0.2498, 0.5064, 0.5404], ["O", 0.9462, 0.2826, 0.8908], ["O", 0.8243, 0.935, 0.3715], ["O", 0.1171, 0.1428, 0.0364], ["La", 0.1716, 0.7766, 0.3131], ["La", 0.8027, 0.8056, 0.1886], ["O", 0.4294, 0.3254, 0.9019], ["O", 0.1343, 0.9959, 0.2713], ["O", 0.1687, 0.3389, 0.7333], ["O", 0.8238, 0.4688, 0.7793], ["La", 0.5054, 0.6443, 0.2204], ["O", 0.4474, 0.5147, 0.3688], ["O", 0.5745, 0.2665, 0.2791], ["O", 0.6099, 0.6692, 0.5777], ["La", 0.5828, 0.288, 0.0695], ["O", 0.4804, 0.7721, 0.3884], ["Nb", 0.3211, 0.7562, 0.0404], ["O", 0.3599, 0.8706, 0.2166], ["La", 0.0126, 0.4835, 0.8001], ["Nb", 0.4103, 0.933, 0.3523], ["O", 0.2726, 0.917, 0.9972], ["La", 0.2929, 0.4446, 0.0064], ["O", 0.8942, 0.0682, 0.7447], ["La", 0.6133, 0.9412, 0.0023], ["La", 0.5654, 0.7927, 0.7408], ["O", 0.5622, 0.567, 0.7974], ["O", 0.0869, 0.7444, 0.6854], ["La", 0.4009, 0.3184, 0.3338], ["O", 0.4792, 0.769, 0.0405], ["O", 0.6064, 0.4996, 0.1117], ["O", 0.292, 0.8864, 0.4474], ["O", 0.8296, 0.4471, 0.4379], ["O", 0.6845, 0.13, 0.9582], ["Nb", 0.4331, 0.1261, 0.8688], ["O", 0.4596, 0.1043, 0.0256], ["O", 0.3305, 0.5998, 0.1347], ["O", 0.7048, 0.7822, 0.8802], ["La", 0.0856, 0.1404, 0.8129], ["Nb", 0.0104, 0.7178, 0.5587], ["La", 0.0173, 0.4297, 0.4256], ["O", 0.6566, 0.95, 0.6185], ["O", 0.1628, 0.7503, 0.1195], ["O", 0.5426, 0.008, 0.4089], ["O", 0.6904, 0.6727, 0.3046], ["Nb", 0.9775, 0.9887, 0.3229]]}, "run_times": ["r²SCAN and HSE06 on the channel in our DFT code, 2 runs (3 to 12 atoms): 22 to 28 s each on 16 vCPUs (AMD EPYC, Intel Xeon).", "melt, quench and vibrations of the glass with PET-MAD, 6 runs (92 atoms): 1,123 to 1,785 s each on 4 vCPUs (AMD EPYC, Intel Xeon).", "r²SCAN relaxation of the glass in our DFT code, 6 runs (92 atoms): 192 to 1,268 s each on 16 vCPUs (AMD EPYC, Intel Xeon).", "levels of the glass in our DFT code, once with HSE06 and twice with dielectric-dependent PBE0, 6 runs (92 atoms): 231 to 415 s each on 16 vCPUs (AMD EPYC, Intel Xeon).", "melt and quench of the film with PET-MAD, 16 runs (120 atoms): 794 to 2,094 s each on 4 vCPUs (AMD EPYC, Intel Xeon).", "relaxation of the sheet on the film with PET-MAD and D3, 16 runs (156 atoms): 284 to 570 s each on 4 vCPUs (AMD EPYC, Intel Xeon).", "r²SCAN+rVV10 relaxation of the stack in our DFT code, 16 runs (156 atoms): 83 to 172 s each on 16 vCPUs (AMD EPYC, Intel Xeon)."]}